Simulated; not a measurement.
{"formula": "Sr8Rh3Ag2", "space_group": "Cmmm", "property": "Bader charges", "method": {"name": "r²SCAN, with Bader's analysis of the density", "program": "our DFT code", "known_error": "In our tests on over 100 crystals, our DFT code's and VASP's mean charges of an element differed by 0.01 e in the median, and by about 0.3 e at most, in perchlorates, where our DFT code's match a calculation with all the electrons."}, "notes": ["Sites are numbered by element in the order of the structure's list, and are given only where an element's atoms differ by 0.05 e or more.", "A Bader charge is not an oxidation state: in a salt it's usually smaller, and in an alloy it also counts how the atoms share the space.", "Our own script averages the atoms' charges, and gives any maximum of the density on a bond between two like atoms of a non-metal or metalloid to those atoms.", "Electrons between the atoms, as in an electride, count as an atom's unless the density has a maximum there."], "values": {"mean_charges_e": {"Sr": 1.18, "Rh": -2.03, "Ag": -1.69}, "charges_of_unlike_sites_e": {"Rh1": -1.62, "Rh2": -2.23}, "mean_basin_volumes_Å3": {"Sr": 23.8, "Rh": 42.5, "Ag": 51.9}}, "structure": {"cell": {"a": 10.543, "b": 15.223, "c": 5.261}, "sites": [["Sr", "4i", 0, 0.1165, 0], ["Sr", "4i", 0, 0.3867, 0], ["Sr", "8q", 0.2437, 0.3854, 0.5], ["Rh", "2c", 0.5, 0, 0.5], ["Rh", "4g", 0.249, 0, 0], ["Ag", "4j", 0, 0.2505, 0.5]], "relaxed_in": "r²SCAN", "starting_structure": "a calculated one from the Alexandria database"}, "ground_state": {"method": "r²SCAN", "program": "our DFT code", "energy_above_hull_meV_per_atom": 82, "magnetic_order": "none"}, "run_times": {"this_property": ["Our DFT code, r²SCAN single point with Bader charges (13 atoms, 240 k-points): 28 s on 16 vCPUs (Intel Xeon)."]}}